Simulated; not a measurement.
{"formula": "NiRhBO5", "space_group": "P-1", "property": "a calculation that gave no result", "of": {"calculation": "the phonons' Boltzmann equation", "settings": {"functional": "r2SCAN+U", "temperature": 300, "grain": 100}}, "method": {"name": "the phonons' Boltzmann equation, for the crystal as relaxed in r²SCAN+U (U = 2.4 eV on Ni)", "program": "dft"}, "notes": ["The remaining notes are on the crystal's structure and ground state.", "r²SCAN+U can choose the wrong magnetic order, or give one to a crystal that really has none.", "With a U, an order of the d orbitals can distort a crystal far more than it really does."], "caution": "The crystal's structure or ground state is in some doubt; see the notes after the results.", "structure": {"cell": {"a": 4.935, "b": 5.168, "c": 6.849, "alpha": 106.57, "beta": 101.43, "gamma": 108.44}, "sites": [["Ni", "2i", 0.3502, 0.7093, 0.2974], ["Rh", "1a", 0, 0, 0], ["Rh", "1b", 0, 0, 0.5], ["B", "2i", 0.3024, 0.6819, 0.7427], ["O", "2i", 0.0289, 0.6486, 0.8072], ["O", "2i", 0.0819, 0.8953, 0.2369], ["O", "2i", 0.3125, 0.4029, 0.6191], ["O", "2i", 0.3279, 0.8704, 0.6089], ["O", "2i", 0.4385, 0.201, 0.0607]], "relaxed_in": "r²SCAN+U (U = 2.4 eV on Ni)", "starting_structure": "a calculated one from the Alexandria database"}, "ground_state": {"method": "r²SCAN+U", "program": "dft", "energy_above_hull_meV_per_atom": 146, "magnetic_order": "ferrimagnetic"}, "notes_on_the_results": {"notes": ["The conductivity isn't settled, since in 1 of the first 2 pairs of displaced supercells the electrons settled with other magnetic moments than the crystal's at rest. The supercells have other k-points and another smearing than the ground state, which can change a metal's moments too.", "The remaining notes are on the crystal's structure and ground state.", "The crystal's relaxation moved far from the starting structure.", "The crystal's relaxation began in space group C2/c with 16 atoms in the primitive cell, and didn't keep that symmetry.", "The crystal comes out as a metal with its U, which suits insulators: a U favours moments, and an order of charges or orbitals that would open a gap can be missed.", "The ground state leaves out spin–orbit coupling, which is strong on Rh, and can change or remove the moments, and with them the order and any gap."]}, "run_times": {"this_calculation": ["Drawing of randomly displaced supercells: 2 s on 4 vCPUs (AMD EPYC).", "r²SCAN+U single point, 4 runs (spin-polarised): from 68 s (48 atoms, 40 k-points) to 5.3 min (80 atoms, 36 k-points) on 16 vCPUs (Intel Xeon), summing to 11 min.", "Together these used 3.0 vCPU-hours."]}}